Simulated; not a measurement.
{"formula": "BaMg2O3", "space_group": "Immm", "property": "Bader charges", "method": {"name": "r²SCAN, with Bader's analysis of the density", "program": "our DFT code", "known_error": "In our tests on over 100 crystals, our DFT code's and VASP's mean charges of an element differed by 0.01 e in the median, and by about 0.3 e at most, in perchlorates, where our DFT code's match a calculation with all the electrons."}, "notes": ["Sites are numbered by element in the order of the structure's list, and are given only where an element's atoms differ by 0.05 e or more.", "A Bader charge is not an oxidation state: in a salt it's usually smaller, and in an alloy it also counts how the atoms share the space.", "Our own script averages the atoms' charges, and gives any maximum of the density on a bond between two like atoms of a non-metal or metalloid to those atoms.", "The remaining notes are on the crystal's structure and ground state.", "The gap in r²SCAN is typically 20 to 30% too narrow, by our tests."], "values": {"mean_charges_e": {"Ba": 1.5, "Mg": 1.73, "O": -1.65}, "charges_of_unlike_sites_e": {"O1": -1.6, "O2": -1.68}, "mean_basin_volumes_Å3": {"Ba": 22.3, "Mg": 4.8, "O": 15.8}}, "structure": {"cell": {"a": 3.593, "b": 4.175, "c": 10.58}, "sites": [["Ba", "2a", 0, 0, 0], ["Mg", "4i", 0, 0, 0.3088], ["O", "2c", 0.5, 0.5, 0], ["O", "4j", 0.5, 0, 0.2163]], "relaxed_in": "r²SCAN", "starting_structure": "a calculated one from the Open Quantum Materials Database"}, "ground_state": {"method": "r²SCAN", "program": "our DFT code", "energy_above_hull_meV_per_atom": 46, "magnetic_order": "none"}, "run_times": {"this_property": ["Our DFT code, r²SCAN single point with Bader charges (6 atoms, 480 k-points): 21 s on 4 vCPUs (Intel Xeon)."]}}